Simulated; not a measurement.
{"material": "Ni(001) on Ta₂O₅(100) (B-type pentoxide structure)", "family": "metal films on oxides and halides", "design": {"metal": "Ni(001)", "substrate": "Ta2O5(100)"}, "interface": "Ni(001) on Ta₂O₅(100) (B-type pentoxide structure)", "metal_structure": "fcc", "model": "A clean film on a clean face, at 0 K. It is strained to a common cell with at least six of its atoms to a layer, and never to a smaller one or a multiple of that, even where the two lattices match, so it usually meets the face at many different sites. The work of adhesion is the work to part them, or twice the metal's surface energy if that is less. The contact angle follows from it by the Young–Dupré equation.", "method": "r²SCAN+rVV10 with PAW at 450 eV, in the DFT code. The learned potential PET-MAD searched for the face's reconstruction and the film's placing, and DFT relaxed the lowest that it found, with the ceramic's lower half held and the film's outer layers rigid. There is no dipole correction. Each material's crystal and surface energy, and an insulator's band edges, were calculated once beforehand, and aren't among this design's timed runs.", "check_against_measurements": {"summary": "The work of adhesion was compared with published wetting, mostly read at second hand (Harding 1970, Ogino 1973, Li 1992, Gladkikh 2015, and others). Nearly all is of liquid drops, whose works were divided by 0.78, the median ratio of the liquids' measured tensions to the calculated surface energies. On 46 pairs, changes were 0.73 J/m² off, against 0.84 for predicting none, but changes of substrate alone were no better than predicting none, and Fe, Co and Ni on silica came out about 1 J/m² too low. So the least change is supported only for a change of metal. A single contact angle, fitted to all pairs, does better, at 0.60. Pairs that reacted in the laboratory were left out, though some are allowed here, such as Ti on MgO. The angle was not scored, and the height and the barrier are unchecked. Three pairs that were found later, on Y₂O₃ and BaTiO₃, were missed by 0.4 to 0.6 J/m², and leave those figures nearly as they are. Only 16 of the listed crystals were compared, so the rest are unchecked, as are films of Sb, Bi and compounds.", "properties": {"work of adhesion": {"bar": "missed, with an error in a change of 0.73 J/m² where at most 0.45 was allowed, and 73% of signs right where 80% were needed", "least_change_taken_as_resolved": "0.8 J/m²"}}, "failed": {"a work of adhesion's change between two substrates": "an error in a change of 0.68 J/m², against a bar of 0.45 and 0.60 for predicting no change"}}, "warnings": ["A barrier below about 1 eV may be no barrier at all, since r²SCAN's Fermi level stops near its own conduction edge, which lies up to 0.8 eV below HSE06's.", "The pair was screened for reactions by a potential with no spin, which can miss this metal's.", "There is no Hubbard U, and no spin unless the metal is a magnet, so electrons that pass to the oxide's cations are poorly described."], "work_of_adhesion_J_per_m2": 1.43, "work_to_part_J_per_m2": 1.43, "work_to_part_before_sides_relax_J_per_m2": 1.98, "work_to_part_by_PET_MAD_J_per_m2": 0.96, "given_back_as_sides_relax_J_per_m2": {"film": 0.08, "ceramic": 0.47}, "contact_angle_degrees": 121, "metal_surface_energy_J_per_m2": 2.91, "ceramic_surface_energy_mean_of_both_faces_J_per_m2": 1.26, "first_layer_above_highest_ceramic_atom_angstrom": 1.66, "first_layer_to_nearest_ceramic_atom": {"Ni–O": {"least_angstrom": 1.92, "mean_angstrom": 2.35, "film_atoms": 14, "film_atoms_near_the_least": 9, "near_means_within_angstrom": 0.35}, "Ni–Ta": {"least_angstrom": 2.69, "mean_angstrom": 2.91, "film_atoms": 14, "film_atoms_near_the_least": 10, "near_means_within_angstrom": 0.35}}, "in_the_top_angstrom_of_a_cell_of_the_bare_face": "4 O and 2 Ta", "area_angstrom2": 80.1, "film_principal_strains": [-0.0115, -0.0362], "angle_as_laid_between_film_shortest_in_plane_bond_and_face_shortest_repeat_degrees": 0.0, "k_mesh": [5, 2, 1], "electron_barrier_with_HSE06_edges_eV": 0.99, "ceramic_HSE06_gap_on_its_mesh_eV": 4.79, "barrier_range_over_the_middle_atoms_eV": 0.33, "barrier_definition": "The bulk's HSE06 conduction edge, lined up on the electrostatic potential at the slab's middle atoms, less the slab's r²SCAN+rVV10 Fermi level. The range is the span of those atoms' line-ups. That span is between single sites of a thin, relaxed slab, and isn't the mean's error. In 173 test designs the innermost atoms alone moved the mean by at most about 0.25 eV.", "bulk_HSE06_and_r2SCAN_edges_seconds_on_16_CPUs": 100, "crystals": ["Ta₂O₅ is indexed in C2/c, with a = 12.782 Å, b = 4.846 Å, c = 5.512 Å, β = 104.2°, as DFT relaxed it. It started from the Crystallography Open Database's entry 1528678, of Nb2O5, which PET-MAD relaxed first."], "structure_relaxed_by_PET_MAD": {"cell_angstrom": [[4.846, 0.0, 0.0], [0.0, 16.537, 0.0], [0.0, 0.0, 29.47]], "elements": ["O", "O", "O", "O", "O", "O", "Ta", "Ta", "Ta", "Ta", "Ta", "Ta", "O", "O", "O", "O", "O", "O", "O", "O", "O", "O", "O", "O", "O", "O", "O", "O", "O", "O", "Ta", "Ta", "Ta", "Ta", "Ta", "Ta", "O", "O", "O", "O", "O", "O", "O", "O", "O", "O", "O", "O", "Ta", "Ta", "Ta", "Ta", "Ta", "Ta", "O", "O", "O", "O", "O", "O", "O", "O", "O", "O", "O", "O", "O", "O", "O", "O", "O", "O", "Ta", "Ta", "Ta", "Ta", "Ta", "Ta", "O", "O", "O", "O", "O", "O", "Ni", "Ni", "Ni", "Ni", "Ni", "Ni", "Ni", "Ni", "Ni", "Ni", "Ni", "Ni", "Ni", "Ni", "Ni", "Ni", "Ni", "Ni", "Ni", "Ni", "Ni", "Ni", "Ni", "Ni", "Ni", "Ni", "Ni", "Ni", "Ni", "Ni", "Ni", "Ni", "Ni", "Ni", "Ni", "Ni", "Ni", "Ni", "Ni", "Ni", "Ni", "Ni", "Ni", "Ni", "Ni", "Ni", "Ni", "Ni", "Ni", "Ni", "Ni", "Ni", "Ni", "Ni", "Ni", "Ni"], "positions_angstrom": [[0.146, 0.429, 5.5], [0.146, 5.942, 5.5], [0.146, 11.454, 5.5], [4.702, 3.185, 5.5], [4.702, 8.697, 5.5], [4.702, 14.21, 5.5], [1.08, 4.433, 6.303], [1.08, 9.945, 6.303], [1.08, 15.458, 6.303], [3.768, 1.677, 6.302], [3.768, 7.189, 6.302], [3.768, 12.701, 6.302], [2.29, 2.927, 6.341], [2.29, 8.439, 6.341], [2.29, 13.951, 6.341], [2.558, 5.682, 6.339], [2.558, 11.194, 6.339], [2.558, 0.17, 6.339], [0.487, 4.53, 8.094], [0.487, 10.042, 8.094], [0.487, 15.554, 8.094], [4.358, 1.773, 8.094], [4.358, 7.285, 8.094], [4.358, 12.797, 8.094], [2.701, 3.645, 9.439], [2.701, 9.157, 9.439], [2.701, 14.669, 9.439], [2.145, 0.889, 9.439], [2.145, 6.401, 9.439], [2.145, 11.913, 9.439], [3.649, 2.117, 9.828], [3.649, 7.629, 9.828], [3.649, 13.141, 9.828], [1.196, 4.873, 9.827], [1.196, 10.385, 9.827], [1.196, 15.897, 9.827], [4.496, 0.32, 10.637], [4.496, 5.832, 10.637], [4.496, 11.344, 10.637], [0.35, 3.076, 10.637], [0.35, 8.588, 10.637], [0.35, 14.1, 10.637], [2.772, 2.002, 11.775], [2.775, 7.512, 11.789], [2.766, 13.03, 11.753], [2.08, 4.758, 11.788], [2.061, 10.271, 11.764], [2.075, 15.783, 11.766], [3.634, 0.193, 12.528], [3.627, 5.708, 12.578], [3.63, 11.208, 12.506], [1.222, 2.958, 12.56], [1.218, 8.458, 12.555], [1.212, 13.968, 12.532], [4.571, 4.177, 12.974], [4.532, 9.682, 12.957], [4.566, 15.205, 12.96], [0.286, 1.428, 12.964], [0.294, 6.927, 12.966], [0.274, 12.448, 12.959], [1.913, 3.288, 14.358], [1.822, 8.82, 14.335], [1.92, 14.337, 14.298], [2.942, 0.545, 14.306], [3.022, 6.044, 14.379], [2.864, 11.628, 14.24], [0.308, 5.076, 15.977], [0.234, 10.682, 15.815], [0.37, 16.171, 15.914], [4.598, 2.338, 15.935], [4.464, 7.941, 16.267], [4.556, 13.426, 15.832], [1.285, 3.433, 16.128], [1.224, 9.051, 16.128], [1.286, 14.493, 16.057], [3.622, 0.674, 16.047], [3.604, 6.203, 16.187], [3.562, 11.799, 15.956], [2.198, 1.773, 16.889], [2.042, 7.327, 16.664], [2.126, 12.86, 16.855], [2.709, 4.583, 17.008], [2.685, 10.185, 16.741], [2.806, 15.542, 16.777], [5.159, 12.687, 18.706], [5.268, 10.23, 18.704], [4.29, 7.999, 18.327], [5.231, 5.77, 18.74], [5.126, 3.354, 18.795], [5.085, 0.956, 18.751], [5.147, 15.092, 18.746], [7.61, 12.701, 18.642], [7.703, 10.219, 18.616], [6.705, 7.951, 18.459], [7.686, 5.773, 18.694], [7.546, 3.401, 18.673], [7.528, 1.035, 18.632], [7.562, 15.152, 18.632], [6.371, 13.936, 20.438], [6.382, 11.544, 20.429], [6.395, 9.181, 20.464], [6.346, 6.859, 20.512], [6.374, 4.516, 20.469], [6.345, 2.153, 20.459], [6.347, -0.223, 20.442], [3.928, 13.927, 20.427], [3.943, 11.553, 20.416], [3.963, 9.198, 20.446], [3.918, 6.892, 20.445], [3.946, 4.531, 20.473], [3.898, 2.151, 20.456], [3.896, -0.215, 20.437], [5.146, 12.764, 22.237], [5.146, 10.402, 22.237], [5.146, 8.039, 22.237], [5.146, 5.677, 22.237], [5.146, 3.314, 22.237], [5.146, 0.952, 22.237], [5.146, 15.126, 22.237], [7.569, 12.764, 22.237], [7.569, 10.402, 22.237], [7.569, 8.039, 22.237], [7.569, 5.677, 22.237], [7.569, 3.314, 22.237], [7.569, 0.952, 22.237], [7.569, 15.126, 22.237], [6.358, 13.945, 23.97], [6.358, 11.583, 23.97], [6.358, 9.22, 23.97], [6.358, 6.858, 23.97], [6.358, 4.496, 23.97], [6.358, 2.133, 23.97], [6.358, -0.229, 23.97], [3.935, 13.945, 23.97], [3.935, 11.583, 23.97], [3.935, 9.22, 23.97], [3.935, 6.858, 23.97], [3.935, 4.496, 23.97], [3.935, 2.133, 23.97], [3.935, -0.229, 23.97]]}, "structure_relaxed_by_DFT": {"cell_angstrom": [[4.846, 0.0, 0.0], [0.0, 16.537, 0.0], [0.0, 0.0, 29.47]], "elements": ["O", "O", "O", "O", "O", "O", "Ta", "Ta", "Ta", "Ta", "Ta", "Ta", "O", "O", "O", "O", "O", "O", "O", "O", "O", "O", "O", "O", "O", "O", "O", "O", "O", "O", "Ta", "Ta", "Ta", "Ta", "Ta", "Ta", "O", "O", "O", "O", "O", "O", "O", "O", "O", "O", "O", "O", "Ta", "Ta", "Ta", "Ta", "Ta", "Ta", "O", "O", "O", "O", "O", "O", "O", "O", "O", "O", "O", "O", "O", "O", "O", "O", "O", "O", "Ta", "Ta", "Ta", "Ta", "Ta", "Ta", "O", "O", "O", "O", "O", "O", "Ni", "Ni", "Ni", "Ni", "Ni", "Ni", "Ni", "Ni", "Ni", "Ni", "Ni", "Ni", "Ni", "Ni", "Ni", "Ni", "Ni", "Ni", "Ni", "Ni", "Ni", "Ni", "Ni", "Ni", "Ni", "Ni", "Ni", "Ni", "Ni", "Ni", "Ni", "Ni", "Ni", "Ni", "Ni", "Ni", "Ni", "Ni", "Ni", "Ni", "Ni", "Ni", "Ni", "Ni", "Ni", "Ni", "Ni", "Ni", "Ni", "Ni", "Ni", "Ni", "Ni", "Ni", "Ni", "Ni"], "positions_angstrom": [[0.146, 0.429, 5.5], [0.146, 5.942, 5.5], [0.146, 11.454, 5.5], [4.702, 3.185, 5.5], [4.702, 8.697, 5.5], [4.702, 14.21, 5.5], [1.08, 4.433, 6.303], [1.08, 9.945, 6.303], [1.08, 15.458, 6.303], [3.768, 1.677, 6.302], [3.768, 7.189, 6.302], [3.768, 12.701, 6.302], [2.29, 2.927, 6.341], [2.29, 8.439, 6.341], [2.29, 13.951, 6.341], [2.558, 5.682, 6.339], [2.558, 11.194, 6.339], [2.558, 0.17, 6.339], [0.487, 4.53, 8.094], [0.487, 10.042, 8.094], [0.487, 15.554, 8.094], [4.358, 1.773, 8.094], [4.358, 7.285, 8.094], [4.358, 12.797, 8.094], [2.701, 3.645, 9.439], [2.701, 9.157, 9.439], [2.701, 14.669, 9.439], [2.145, 0.889, 9.439], [2.145, 6.401, 9.439], [2.145, 11.913, 9.439], [3.649, 2.117, 9.828], [3.649, 7.629, 9.828], [3.649, 13.141, 9.828], [1.196, 4.873, 9.827], [1.196, 10.385, 9.827], [1.196, 15.897, 9.827], [4.496, 0.32, 10.637], [4.496, 5.832, 10.637], [4.496, 11.344, 10.637], [0.35, 3.076, 10.637], [0.35, 8.588, 10.637], [0.35, 14.1, 10.637], [2.766, 2.017, 11.753], [2.77, 7.521, 11.745], [2.762, 13.04, 11.743], [2.074, 4.762, 11.762], [2.063, 10.278, 11.736], [2.07, 15.786, 11.747], [3.626, 0.213, 12.524], [3.622, 5.719, 12.554], [3.609, 11.241, 12.546], [1.245, 2.975, 12.613], [1.214, 8.479, 12.528], [1.228, 13.991, 12.578], [4.574, 4.199, 12.962], [4.545, 9.708, 12.952], [4.564, 15.227, 12.947], [0.267, 1.451, 12.961], [0.272, 6.955, 12.96], [0.257, 12.466, 12.947], [1.914, 3.299, 14.368], [1.901, 8.85, 14.255], [1.885, 14.322, 14.326], [2.855, 0.557, 14.249], [2.914, 6.073, 14.287], [2.818, 11.62, 14.244], [0.259, 5.139, 15.891], [0.172, 10.701, 15.794], [0.345, 16.224, 15.881], [4.586, 2.34, 15.796], [4.42, 7.977, 16.109], [4.471, 13.461, 15.699], [1.176, 3.496, 16.164], [1.192, 9.084, 15.998], [1.181, 14.534, 16.112], [3.569, 0.704, 15.98], [3.537, 6.263, 16.074], [3.53, 11.848, 15.992], [2.227, 1.837, 16.873], [1.975, 7.36, 16.562], [1.98, 12.825, 16.873], [2.694, 4.663, 16.923], [2.622, 10.183, 16.668], [2.797, 15.541, 16.65], [5.324, 12.705, 18.498], [5.292, 10.197, 18.675], [4.206, 8.004, 18.267], [5.268, 5.805, 18.696], [5.242, 3.368, 18.734], [5.176, 0.976, 18.674], [5.242, 15.108, 18.709], [7.808, 12.71, 18.563], [7.718, 10.184, 18.567], [6.603, 7.951, 18.389], [7.72, 5.834, 18.67], [7.677, 3.407, 18.549], [7.639, 1.007, 18.617], [7.658, 15.164, 18.538], [6.489, 13.933, 20.353], [6.508, 11.553, 20.349], [6.478, 9.197, 20.43], [6.474, 6.866, 20.478], [6.472, 4.516, 20.39], [6.455, 2.16, 20.394], [6.452, -0.226, 20.388], [4.05, 13.927, 20.363], [4.082, 11.566, 20.333], [4.043, 9.204, 20.409], [4.049, 6.886, 20.413], [4.035, 4.522, 20.398], [4.012, 2.162, 20.397], [4.005, -0.21, 20.37], [5.252, 12.766, 22.19], [5.252, 10.403, 22.19], [5.252, 8.041, 22.19], [5.252, 5.679, 22.19], [5.252, 3.316, 22.19], [5.252, 0.954, 22.19], [5.252, 15.128, 22.19], [7.675, 12.766, 22.19], [7.675, 10.403, 22.19], [7.675, 8.041, 22.19], [7.675, 5.679, 22.19], [7.675, 3.316, 22.19], [7.675, 0.954, 22.19], [7.675, 15.128, 22.19], [6.464, 13.947, 23.923], [6.464, 11.585, 23.923], [6.464, 9.222, 23.923], [6.464, 6.86, 23.923], [6.464, 4.498, 23.923], [6.464, 2.135, 23.923], [6.464, -0.227, 23.923], [4.041, 13.947, 23.923], [4.041, 11.585, 23.923], [4.041, 9.222, 23.923], [4.041, 6.86, 23.923], [4.041, 4.498, 23.923], [4.041, 2.135, 23.923], [4.041, -0.227, 23.923]]}, "run_times": ["search of a film's placings with PET-MAD (140 atoms): 229 s on 16 vCPUs (AMD EPYC).", "r²SCAN+rVV10 relaxation of a slab (140 atoms): 1,148 s on 60 vCPUs (Intel Xeon).", "r²SCAN+rVV10 relaxation of a slab, 4 runs (56 to 84 atoms): 55 to 1,260 s each on 16 vCPUs (AMD EPYC, Intel Xeon).", "r²SCAN+rVV10 levels of a slab (140 atoms): 196 s on 60 vCPUs (Intel Xeon)."]}